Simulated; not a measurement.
{"formula": "Zr9Se2", "space_group": "I4_1/amd", "property": "core-level shift in X-ray photoemission", "of": {"line": "Se 3d", "reference": "2H-NbSe₂, in space group 194"}, "method": {"name": "r²SCAN without spin–orbit coupling, with a core electron lifted to the Fermi level on one atom in a supercell of 44 atoms, and the valence electrons relaxed (ΔSCF). Our own script subtracts the reference crystal's result", "program": "VASP 6.6.1", "known_error": "In our tests on 43 lines of metals it missed the measured shifts by 0.3 eV on average, and Pd's and Pt's in intermetallics were about 0.6 too high."}, "notes": ["A positive shift is a higher binding energy than the reference's. The initial-state part is from the level's depth in the ground state, and the screening part is positive where the hole is screened less well than in the reference. Satellites, vibrations and surfaces are left out.", "The level's depth is from the crystal's own cell, and the screening part from two runs of the supercell with the same settings, with the hole and without. There the hole's atom is a species of its own, and the others may have softer PAW files.", "The reference was calculated at its measured structure."], "values": {"binding_energy_from_the_fermi_level_eV": 55.17, "binding_energy_shift_eV": 2.07, "initial_state_part_eV": 1.82, "screening_part_eV": 0.25, "counted_from": "the Fermi level", "reference_counted_from": "the Fermi level"}, "structure": {"origin_choice": 2, "cell": {"a": 9.983, "c": 19.574}, "sites": [["Zr", "8e", 0, 0.25, 0.0085], ["Zr", "16f", 0.171, 0, 0], ["Zr", "16h", 0, 0.0327, 0.8553], ["Zr", "16h", 0, 0.0833, 0.5677], ["Zr", "16h", 0, 0.1035, 0.2986], ["Se", "16g", 0.2739, 0.5239, 0.875]], "relaxed_in": "r²SCAN", "starting_structure": "a guess, made by putting other elements into another crystal's structure, and relaxing or resizing it with learned potentials"}, "ground_state": {"method": "r²SCAN", "program": "our DFT code", "energy_above_hull_meV_per_atom": 26, "magnetic_order": "none"}, "run_times": {"this_property": ["VASP, r²SCAN ground state with its core levels, 2 runs: 56 s (6 atoms, 784 k-points) and 44 min (44 atoms, 5×5×5 k-mesh) on 16 vCPUs (AMD EPYC).", "VASP, r²SCAN ΔSCF core-level binding energy from a ground state and a core-hole run, 2 runs: 11 min (54 atoms, 3×3×3 k-mesh) and 14 min (44 atoms, 32 k-points) on 16 vCPUs (AMD EPYC).", "Together these used 19 vCPU-hours.", "Its runs, timed or not, include those on its reference."]}}